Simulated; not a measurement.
{"property": "capture of carriers at a defect's level", "host": "monoclinic HfO₂", "formula": "HfO2", "space_group": "P2_1/c", "defect": "an interstitial N next to an interstitial N", "symbol": "N_i–N_i", "level": "(+1/0)", "series": ["Capture at the levels of N_i–N_i in monoclinic HfO₂", "Capture at the (+1/0) level of N_i in monoclinic HfO₂, alone and with a neighbouring defect"], "method": "Every value is calculated by DFT, and not measured, in our plane-wave PAW DFT code. Each is under its method's name: the screened hybrid HSE06; DD-r²SCAN, which is r²SCAN with a share of 1/ε∞ = 0.22 of unscreened exact exchange; the middle-range hybrid HISS; or plain r²SCAN, whose gap is too narrow. The cell has 144 sites, on r²SCAN's lattice, with one mean-value k-point and smooth cutoffs centred on 510 eV (HSE06 and HISS) and 540 eV (DD-r²SCAN and r²SCAN). Each charge's start came from a search of many sites, shapes and spins in r²SCAN and HSE06, on an earlier build. HSE06 relaxed those starts. To find two states that a downhill path joins, one charge's structure is then given the other charge and relaxed. Each method relaxed both states at those spins, and followed each along the line through the minima, with closed shells kept unpolarised. Lower electronic states were searched for at both minima's structures, and not at the other points. The points take a looser SCF tolerance than the default, which moved a test's energy by under 0.2 meV. Where the carrier leaves its orbital on the defect, the difference of the two curves is extended as a straight line. Levels have Kumagai and Oba's correction (Phys. Rev. B 89, 195205), and count from that method's own band edges. The ions beyond the cell are added, as a second vibration that a point charge displaces, to the relaxation energies, Huang–Rhys factors, light, barriers and cross-sections. Cross-sections follow Alkauskas, Yan and Van de Walle (Phys. Rev. B 90, 075202), on each method's anharmonic curves. All take HSE06's electron–phonon coupling with the bands within 26 meV of the edge, uncorrected for the cell's charge, and a point charge's Sommerfeld factor at HSE06's harmonic mean mass. That analysis is by our own code. There is no spin–orbit coupling, dispersion term, vibrational entropy or narrowing of the gap by vibrations.", "lab_check": {"result": "This kind missed most of the marks that were set before it was compared with measurements. Only its levels passed. The figures are HSE06's, mostly for Si, Ge and GaN, and no gate oxide or silicon nitride was checked.", "levels": "Passed in HSE06 and DD-r²SCAN, and missed in the other two. 55 of 57 were found, and missed by 0.13 eV on average (10% of the gap), and by up to 0.67. DD-r²SCAN's missed by 0.13, HISS's by 0.18 and r²SCAN's by 0.28. Differences within a host missed by 0.14 eV, which is 90% of their mean size, though those over 0.2 eV had the right sign in 93% of pairs. The only three in oxides (Ga₂O₃ and ZnO) were all about 0.4 eV too shallow (34 to 71% of their depth). HSE06's gaps of GaN and AlN are 8% too narrow, and the other hybrids' 5 to 16% too wide. Oxides' gaps may be further off.", "relaxation_energies": "Missed. 20 were too large by 0.17 eV on average (53% of the measured mean), as an offset and not a factor, and the other hybrids' were larger still. In GaN about 0.07 eV of that comes from how the measured ones are defined. Changes within a host were good to 28%, and those over 0.1 eV had the right sign in 96% of pairs. Ten phonon energies were 37% too low, largely as they leave out the ions beyond the cell.", "light": "Missed. All 16 energies were too low, by 0.45 eV on average (17%; DD-r²SCAN's missed by 12% and HISS's by 11%) and by up to 1.3 in ZnO, though changes over 0.2 eV within a host all had the right sign. Ten widths in GaN were within 11% on average, but their order was unreliable.", "cross_sections": "Missed badly. 30 of 44 got a value. The 16 that release under three times their relaxation energy were off by a median factor of 10, and by up to 10⁵. The other 14 were off by a median factor of about 6,000, and by up to 10¹⁰ or more, nearly all too low, as were all 7 at attractive centres.", "barriers": "Missed. The cross-sections' own had a value for only 11, which missed by 0.02 eV on average, or as much as their size. Of the 16 classical barriers on the curves, 8 were under 0.1 eV, and the rest were 0.12 to 2.3 eV. So a high barrier or a small cross-section here doesn't show that the real capture is slow."}, "known_error": "A random sample, of 69 levels of 25 defects, was repeated in HSE06 in a cell about twice as large, at one k-point. In gaps over 2 eV the levels moved by 0.3% of the gap on average, the relaxation energies by 1.5% of their mean and the barriers by 5% of theirs. In narrower gaps those were 1.3%, 7% and 27%, the last mostly in a few cases. Cross-sections typically moved under twofold, but at worst by over 10⁵ (in Ge). By the later, fuller set of those repeats, about one in nine distances between the minima, and one in seven Huang–Rhys factors, moved by 10% or more. Searching 26 crossings in all coordinates changed their barriers by about 20% of their mean, and lowered 5 by over 0.1 eV. In a small cell, VASP's HSE06 repeated 172 sums of the two relaxation energies to 0.3% of their mean in the wider gaps, and to 0.5% in the narrower. In one more it ended in another electronic state, and was 55% higher. A barrier that rests on an extended curve is rough. Searching 61 defects again, with three times the random moves, found a lower state at 7 of their 183 stable charges (4%).", "definitions": "Q is the mass-weighted distance along the straight line from the higher charge's minimum (x = 0) to the lower's (x = 1). A charge's relaxation energy is its energy at the other's structure above its own minimum. Its phonon energy is from the cell's curvature along Q about that minimum, and its Huang–Rhys factor counts the phonons in its relaxation. A barrier on the curves is the least classical energy at which the two states meet, with the carrier at its band's edge. Tunnelling or a crossing off the line can make a real activation energy far lower, and a repulsive centre's field adds to it. Marcus's is (released − λ)²/4λ, for the mean relaxation energy λ, where the two are within twofold. A capture is inverted if it releases more than the final charge's relaxation energy. Light's energies are vertical ones, between the level and that band's edge. They're given where they lie in the gap and both charges keep the carrier on the defect, and don't show that it glows. A width is at half height, for a Gaussian. It takes one vibration along the line for all those in the cell, and so is narrower than they would give wherever soft and stiff ones both take part. A cross-section is for direct capture by many phonons alone, into one final structure, and is the coefficient over √(3kT/m), with the density-of-states mass. It leaves out capture through excited or hydrogen-like states, other vibrations, Auger capture and light, so a real one can be far larger. The carrier is taken to be in its band, though many oxides trap holes by themselves. A host's atom between the sites, with an empty site beside it, has sometimes just swung aside by about 1 Å, with its bonds whole. A small v is a vacancy.", "notes_with_values_in_HSE06_unless_they_name_another_method": ["In this host HSE06 traps a hole with no defect, about 0.11 eV from its band's edge. So a defect binds one only by as much as its level is deeper than that.", "Some of these results are doubtful; see the notes after them."], "band_gap_eV": {"HSE06": 5.72, "DD-r²SCAN": 6.58, "HISS": 6.58, "r²SCAN": 4.59}, "level_above_valence_band_eV": {"HSE06": 1.28, "DD-r²SCAN": 1.6, "HISS": 1.87, "r²SCAN": 0.24}, "distance_between_the_minima_u½Å": {"HSE06": 7.57, "DD-r²SCAN": 7.55, "HISS": 7.84, "r²SCAN": 6.94}, "longest_move_of_an_atom_Å": {"HSE06": 0.72, "DD-r²SCAN": 0.72, "HISS": 0.75, "r²SCAN": 0.63}, "part_of_each_relaxation_energy_from_ions_beyond_the_cell_eV": 0.28, "states": [{"charge": 1, "net_spin_μB": 1, "structure_in_HSE06": "One N lies between the sites, with 1 N at 1.31 Å, 1 O at 1.37 Å and 3 Hf at 2.12 to 2.86 Å. One N lies 0.92 Å from a 3-fold site of O, with 1 N at 1.31 Å, 1 O at 1.43 Å and 3 Hf at 2.32 to 2.64 Å. Those two atoms are 1.31 Å apart.", "relaxation_is_a_rough_one_from_an_extended_curve_in": "r²SCAN", "relaxation_energy_eV": {"HSE06": 1.41, "DD-r²SCAN": 1.35, "HISS": 1.72, "r²SCAN": 0.93}, "phonon_energy_meV": {"HSE06": 38, "DD-r²SCAN": 38, "HISS": 43, "r²SCAN": 31}, "Huang_Rhys_factor": {"HSE06": 33.0, "DD-r²SCAN": 31.0, "HISS": 37.0, "r²SCAN": 24.0}}, {"charge": 0, "net_spin_μB": 0, "structure_in_HSE06": "One N lies between the sites, with 1 N at 1.10 Å, 6 O at 2.17 to 2.71 Å and 3 Hf at 2.29 to 2.91 Å. One N lies between the sites, with 1 N at 1.10 Å, 7 O at 2.14 to 2.73 Å and 4 Hf at 2.42 to 2.78 Å. Those two atoms are 1.10 Å apart. Only an atom's twelve nearest neighbours are counted, and others may be as near as the last.", "relaxation_energy_eV": {"HSE06": 2.42, "DD-r²SCAN": 2.59, "HISS": 2.57, "r²SCAN": 2.5}, "phonon_energy_meV": {"HSE06": 27, "DD-r²SCAN": 28, "HISS": 29, "r²SCAN": 26}, "Huang_Rhys_factor": {"HSE06": 83.0, "DD-r²SCAN": 87.0, "HISS": 82.0, "r²SCAN": 87.0}}], "electron_capture": {"reaction": "N_i–N_i(+1) + e⁻ → N_i–N_i(0)", "centre": "attractive", "energy_released_eV": {"HSE06": 4.44, "DD-r²SCAN": 4.98, "HISS": 4.71, "r²SCAN": 4.35}, "barrier_on_the_curves_eV": {"DD-r²SCAN": "over 2.5", "HISS": "over 2.5"}, "Marcus's_barrier_eV": {"HSE06": 0.83, "DD-r²SCAN": 1.15, "HISS": 0.76}, "emitted_light_eV": {"HSE06": 2.02, "DD-r²SCAN": 2.39, "HISS": 2.13, "r²SCAN": 1.85}, "its_width_at_0_K_eV": {"HSE06": 0.42, "DD-r²SCAN": 0.43, "HISS": 0.42, "r²SCAN": 0.44}, "absorbed_light_that_frees_the_carrier_eV": {"DD-r²SCAN": 6.33, "HISS": 6.43}, "doubts_on_the_cross_section": "An attractive centre often captures much faster through its hydrogen-like states.", "direct_multiphonon_cross_section_at_300_K_cm²": {"HSE06": "under 1e-24", "DD-r²SCAN": "under 1e-24", "HISS": "under 1e-24", "r²SCAN": 1.5e-23}, "in_HSE06": {"coupling_eV_per_u½Å": 0.017, "coupling_taken_at": "N_i–N_i(0)", "Sommerfeld_factor_at_300_K": 10.0}}, "hole_capture": {"reaction": "N_i–N_i(0) + h⁺ → N_i–N_i(+1)", "centre": "neutral", "energy_released_eV": {"HSE06": 1.28, "DD-r²SCAN": 1.6, "HISS": 1.87, "r²SCAN": 0.24}, "barrier_rests_on_an_extended_curve_in": "DD-r²SCAN and r²SCAN", "barrier_on_the_curves_eV": {"HSE06": 0.01, "DD-r²SCAN": 0.04, "HISS": 0.01, "r²SCAN": "0.2 to 0.3, by where the extension begins"}, "Marcus's_barrier_eV": {"HSE06": 0.05, "DD-r²SCAN": 0.02, "HISS": 0.01}, "emitted_light_eV": {"DD-r²SCAN": 0.25, "HISS": 0.15}, "absorbed_light_that_frees_the_carrier_eV": {"HSE06": 3.7, "DD-r²SCAN": 4.19, "HISS": 4.44, "r²SCAN": 2.74}, "doubts_on_the_cross_section": "A value over 1.4e-14 cm² passes what s-wave scattering allows at 300 K, so it only shows that the capture is very fast.", "direct_multiphonon_cross_section_at_300_K_cm²": {"HSE06": 1.5e-13, "DD-r²SCAN": 6.5e-14, "HISS": 1.2e-13}, "its_range_among_the_hybrids_in_decades": 0.4, "in_HSE06": {"coupling_eV_per_u½Å": 0.024, "coupling_taken_at": "N_i–N_i(+1)", "Sommerfeld_factor_at_300_K": 1.0, "coefficient_at_300_K_cm³_per_s": 1e-06, "cross_section_cm²": {"150 K": 2.3e-13, "450 K": 1.1e-13}, "its_activation_energy_near_300_K_eV": -0.02}}, "agreement_between_methods": {"the_level_lies": {"in the gap's lower half": "HSE06, DD-r²SCAN, HISS and r²SCAN"}, "the_lower_barrier_on_the_curves_is": {"the hole's": "HSE06, DD-r²SCAN and HISS"}, "the_electron's_capture_is": {"inverted": "HSE06, DD-r²SCAN, HISS and r²SCAN"}, "the_hole's_capture_is": {"not inverted": "HSE06 and r²SCAN", "inverted": "DD-r²SCAN and HISS"}, "range_of_λ_among_the_hybrids_as_percent_of_its_mean": 12}, "atoms_in_HSE06": {"orbital_that_takes_the_carrier": "By Löwdin's projections at x = 0.5 and one k-point, which can make like atoms differ, it has 26% on O2 (mostly p), 20% on N2 (mostly p), 18% on O1 (mostly p) and 15% on N1 (mostly p), and 1% on the half of the atoms that is furthest from the defect.", "bonds_and_near_distances_that_change_most_Å_from_+1_to_0": ["O1–N2 1.374 → 2.166", "O2–N1 1.432 → 2.138", "Hf2–N1 2.317 → 2.983", "Hf4–N1 3.127 → 2.561", "Hf4–N2 2.864 → 2.499", "Hf3–N2 3.267 → 2.954"], "columns": "atom | place at x = 0, in Å from the defect's middle | move to x = 1, in Å | moments at x = 0 and 1, in μB | Bader charges likewise", "nearest_atoms": ["N1 | 0.40 -0.31 0.42 | 0.29 0.15 -0.64 | 0.26 0.00 | -0.27 -0.16", "N2 | -0.40 0.31 -0.42 | 0.19 -0.33 -0.43 | 0.34 0.00 | -0.15 -0.12", "O1 | -0.51 1.66 -0.20 | -0.34 0.22 0.15 | 0.11 0.00 | -0.88 -1.32", "O2 | -0.41 -1.38 0.94 | 0.02 -0.01 0.23 | 0.10 0.00 | -0.88 -1.32", "Hf1 | -2.21 0.01 0.62 | 0.26 0.08 0.00 | 0.03 0.00 | 2.71 2.76", "Hf2 | 0.61 -0.28 2.73 | -0.03 -0.10 0.03 | 0.02 0.00 | 2.76 2.76", "Hf3 | 1.11 -2.56 0.01 | -0.08 0.02 0.08 | 0.03 0.00 | 2.76 2.77", "O3 | 2.13 -1.43 1.74 | 0.01 0.01 -0.03 | 0.00 0.00 | -1.40 -1.41", "O4 | 1.79 1.39 1.55 | -0.12 -0.12 -0.04 | 0.01 0.00 | -1.39 -1.40", "O5 | -0.20 0.89 -2.87 | 0.04 0.04 -0.06 | 0.03 0.00 | -1.34 -1.33", "O6 | -1.15 0.76 2.29 | 0.04 0.01 0.12 | 0.01 0.00 | -1.36 -1.36", "O7 | 0.31 -1.85 -1.83 | 0.07 -0.12 -0.14 | 0.00 0.00 | -1.35 -1.35", "O8 | 2.13 1.20 -1.11 | 0.05 0.01 -0.07 | 0.00 0.00 | -1.40 -1.38", "O9 | -2.94 1.16 -1.06 | -0.05 -0.02 -0.03 | 0.00 0.00 | -1.41 -1.41", "Hf4 | 1.45 -0.30 -2.52 | 0.07 -0.02 -0.11 | 0.01 0.00 | 2.78 2.75", "O10 | -0.61 -1.74 3.48 | -0.05 0.02 0.14 | 0.01 0.00 | -1.35 -1.34"]}, "curves_in_HSE06": {"columns": "x | Q in u½Å | the cell's energy in eV above its own minimum, of N_i–N_i(+1) | of N_i–N_i(0). Brackets mark a point that the curve leaves out, as one charge's electrons are changing their state there or before it, and a dash one that wasn't obtained.", "points": ["-0.41 | -3.08 | 2.610 | 5.944", "-0.31 | -2.35 | 1.418 | 4.470", "-0.21 | -1.62 | 0.617 | 3.382", "-0.15 | -1.13 | 0.276 | 2.848", "0.00 | 0.00 | 0.000 | 2.134", "0.17 | 1.26 | 0.212 | 1.795", "0.33 | 2.52 | 0.578 | 1.477", "0.50 | 3.78 | 0.819 | 1.001", "0.67 | 5.05 | 0.910 | 0.499", "0.83 | 6.31 | 0.966 | 0.134", "1.00 | 7.57 | 1.128 | 0.000", "1.17 | 8.88 | (1.453) | 0.154", "1.34 | 10.15 | – | 0.607", "1.51 | 11.46 | – | 1.410", "1.69 | 12.80 | – | 2.620"]}, "host_crystal": {"primitive_cell_Å": ["5.1136 0.0000 -0.0068", "0.0000 5.1816 0.0000", "-0.8647 0.0000 5.2237"], "supercell_matrix": [[-1, 2, -1], [1, 2, 1], [2, -1, -1]], "nearest_image_Å": 12.4, "means_over_directions_in_r²SCAN": {"optical_permittivity": 4.55, "static_permittivity": 17.6, "mean_longitudinal_optical_phonon_meV": 83}, "masses_of_one_band_and_valley_in_HSE06": {"electron": {"density_of_states": 1.6, "harmonic_mean": 1.3}, "hole": {"density_of_states": 3.1, "harmonic_mean": 2.7}}}, "notes_on_the_results": {"notes_with_values_in_HSE06_unless_they_name_another_method": ["N_i–N_i(+1) is never the lowest charge (a negative U), by at least 0.64 eV: +2 and 0 are equal at 1.92 eV from the valence band's edge.", "When the lowest N_i–N_i(0) was given a hole, it relaxed to a state 0.25 eV above the lowest N_i–N_i(+1).", "In HSE06, DD-r²SCAN, HISS and r²SCAN an atom moves by over 0.6 Å, so one straight vibration describes the change only roughly.", "In DD-r²SCAN and HISS the bound on the electron's barrier holds only on this straight line. Two parabolas with the mean relaxation energy would cross at under half that height, so a bent path may be far lower."]}, "run_times": ["HSE06 relaxation and search for lower electronic states in our DFT code, 4 runs (146 atoms): 30 to 60 s each on one H100.", "HSE06 in our DFT code: both charges' relaxations, the points of both curves, and the searches for lower electronic states (146 atoms): 246 s on one H100.", "HSE06 relaxation of the perfect supercell, and band edges in the primitive cell, in our DFT code (144 atoms): 19 s on one H200.", "HSE06 electron–phonon couplings with the band edges in our DFT code (146 atoms): 160 s on one H100.", "DD-r²SCAN in our DFT code: both charges' relaxations, the points of both curves, and the searches for lower electronic states (146 atoms): 318 s on one H100.", "DD-r²SCAN relaxation of the perfect supercell, and band edges in the primitive cell, in our DFT code (144 atoms): 17 s on one H200.", "HISS in our DFT code: both charges' relaxations, the points of both curves, and the searches for lower electronic states (146 atoms): 355 s on one H100.", "HISS relaxation of the perfect supercell, and band edges in the primitive cell, in our DFT code (144 atoms): 49 s on one H200.", "r²SCAN in our DFT code: both charges' relaxations, the points of both curves, and the searches for lower electronic states (146 atoms): 1,480 s on 32 vCPUs (AMD EPYC 9755).", "r²SCAN relaxation of the perfect supercell, and band edges in the primitive cell, in our DFT code (144 atoms): 20 s on 32 vCPUs (AMD EPYC)."]}